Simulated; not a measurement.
{"material": "amorphous SiO₂/largely crystalline HfO₂ with an oxide layer of Lu", "family": "dipole layers between amorphous silica and largely crystalline hafnia", "design": {"dopant": "Lu", "codopant": null, "share": 50}, "added_cations_1e14_per_cm2": {"Lu": 7.26}, "method": "Learned potentials made this structure. NEP89 quenched the two films, and PET-MAD relaxed them, and then, with every mass set to 25 u, melted the middle of the stack at 5000 K, held it at 3200 K for 4.5 ps, cooled it to 1400 K in 9 ps and then to 100 K, and relaxed it. r²SCAN at 500 eV (PAW, Γ point, dipole correction) then relaxed it for up to 12 steps, towards 0.12 eV/Å. Atoms tagged 0 stayed where the potentials put them, and those tagged 2 moved as one body. The undoped stacks' and crystalline oxides' values were calculated beforehand in the DFT code, with the same PAW files. A threshold shift is the vacuum step of a blank, which is the same stack with a layer of HfO₂, less this stack's.", "check_against_measurements": "This method missed its check: for six elements, differences between mean shifts were 0.32 V off, where 0.25 was allowed and predicting no change gives 0.44. That supports a large change's direction, and not its size. The other quantities are unchecked. No measured shift was compared for Lu.", "limits": "There is no silicon channel, gate metal or fixed charge, and the layer was put at the interface by hand. The potentials have no explicit long-range electrostatics. PET-MAD's energies favour large dipoles more than r²SCAN's do, so it probably exaggerates differences between layers. The slab's free faces can set its gap. The melt's height is fixed by an assumed volume for each oxide, which the added thickness mostly repeats.", "note": "This is one small glass. Its step scatters from glass to glass by 0.6 to 1.2 V, depending on the layer, so only the mean of many is a prediction. A state's shares are as the DFT code divides it among the atoms, and another division would give other shares.", "zero_of_the_shifts": "The blank only adds HfO₂ to HfO₂, which should shift nothing, yet its vacuum step lies 0.26 ± 0.05 V from that of the stack with no layer, for an unknown cause. So the zero of these shifts is unsure by about that much, and those from the blank were mostly more negative than the measured ones. This layer's mean shift is negative from the blank and positive from the stack with no layer, so the calculation doesn't show which way it moves a threshold.", "threshold_shift_of_all_cells_V": {"mean": -0.252, "standard_error": 0.076, "cells": 128, "mean_from_the_stack_with_no_layer": 0.013}, "r2SCAN": {"vacuum_step_hafnia_less_silica_eV": -1.198, "slab_gap_eV": 4.175, "highest_filled_state_shares": {"O": 0.92, "Si": 0.03, "Hf": 0.0, "Lu": 0.04}, "lowest_empty_state_shares": {"O": 0.4, "Si": 0.0, "Hf": 0.6, "Lu": 0.0}, "threshold_shift_V": -0.395, "largest_force_left_eV_per_angstrom": 0.103, "dopants": {"Lu": {"effective_coordination_number": 5.64, "oxygen_bond_angstrom": 2.215, "share_of_its_oxygens_on_Si": 0.5, "share_of_its_oxygens_on_Hf": 0.59}}, "Si_O_Si_bridges": 39, "oxygens_on_one_Si": 17, "O_O_bonds": 0}, "structure_from_the_learned_potentials": {"cell_angstrom": [10.5, 10.5, 29.0], "elements": "O O O Si O O Si O O Si Si Si O O Si Si O Si O Si O Si Si Si O O Si O Si O O O Si Si O O Si O O Si O O Si O O O O O O O O O O Si O Si Si O O Si O O O O O O O O Si O O O O O O O Hf Hf Hf Hf Hf Hf O Hf O Hf O O O O Hf O Hf O O O Hf O O Hf O O O O O O Hf Hf O O O O Hf Hf O O O O O O O O O O Hf O O O O O Hf Hf Hf Hf O Hf O Hf O O O O O Hf Lu Lu O O O O Lu Lu O O O O Lu Lu Lu O Lu O O O", "tags": "10010000100000111011110111110010001010000100001011110011000110000111010121122221211111121222112222112211111121212121211121222121221122221212122111111111111111111111", "positions_angstrom": [[3.916, 4.004, 17.775], [1.394, 6.51, 7.525], [8.62, 4.161, 5.267], [0.876, 7.255, 11.318], [8.257, 10.079, 8.807], [5.277, 7.773, 5.739], [3.845, 8.242, 6.307], [9.301, 0.424, 6.706], [5.247, 8.426, 10.157], [4.896, 7.31, 9.018], [1.675, 0.043, 8.893], [8.517, 4.153, 8.395], [9.757, 8.275, 7.439], [2.667, 0.768, 7.856], [7.695, 0.655, 9.932], [9.329, 2.111, 12.084], [5.963, 1.878, 13.084], [6.628, 7.547, 6.593], [4.573, 5.849, 9.69], [5.586, 9.056, 11.611], [6.715, 10.038, 13.895], [5.3, 7.654, 14.253], [4.367, 3.67, 6.31], [1.554, 2.347, 13.641], [0.963, 7.148, 14.308], [7.803, 9.423, 17.929], [7.85, 4.823, 11.348], [9.203, 8.27, 14.296], [2.022, 5.938, 6.142], [6.277, 7.185, 8.16], [8.956, 1.306, 10.72], [3.202, 4.806, 6.176], [3.911, 0.792, 6.845], [8.727, 9.536, 7.357], [6.944, 10.312, 11.306], [3.847, 7.892, 7.911], [0.231, 8.51, 13.851], [3.892, 2.138, 5.887], [4.679, 3.568, 7.899], [0.535, 7.675, 8.245], [0.061, 2.708, 6.436], [4.47, 3.027, 10.152], [7.195, 4.681, 5.938], [7.486, 8.92, 6.525], [1.434, 8.998, 8.489], [0.747, 5.16, 5.425], [1.079, 9.8, 14.315], [3.81, 9.864, 6.064], [0.272, 7.201, 9.796], [6.618, 1.82, 9.548], [6.24, 4.48, 11.378], [4.507, 10.085, 12.135], [7.202, 4.192, 7.476], [10.064, 4.243, 6.087], [5.901, 7.894, 12.679], [4.702, 4.565, 10.721], [5.148, 2.332, 8.828], [7.341, 6.294, 5.876], [0.371, 0.977, 8.692], [7.032, 0.712, 12.896], [2.125, 0.121, 10.4], [2.702, 7.331, 5.553], [9.688, 4.899, 7.538], [8.979, 2.593, 8.512], [5.714, 4.137, 5.46], [2.451, 7.572, 11.655], [0.377, 2.203, 12.513], [8.301, 4.853, 9.798], [9.943, 1.676, 7.56], [3.82, 4.698, 12.033], [5.21, 1.019, 7.841], [4.576, 6.194, 14.146], [9.813, 0.823, 23.733], [9.746, 1.937, 19.918], [1.042, 2.132, 15.224], [1.064, 3.217, 21.717], [2.816, 4.634, 22.198], [1.064, 1.971, 23.305], [8.069, 7.216, 23.308], [7.335, 5.678, 16.356], [6.316, 4.635, 22.197], [6.212, 0.249, 18.117], [1.147, 4.002, 17.89], [7.879, 8.12, 19.48], [0.817, 6.67, 18.558], [2.996, 0.485, 18.478], [6.357, 9.661, 20.076], [8.075, 8.465, 21.725], [8.46, 6.903, 18.073], [1.065, 5.744, 21.917], [9.816, 9.88, 22.211], [1.067, 8.466, 21.724], [0.959, 2.892, 19.602], [4.827, 1.56, 18.702], [9.819, 8.512, 23.687], [2.815, 8.514, 23.681], [8.065, 1.969, 23.303], [2.813, 3.266, 23.673], [2.806, 9.643, 20.107], [2.73, 3.399, 16.021], [9.814, 3.265, 23.678], [4.564, 0.496, 21.914], [6.885, 4.6, 14.878], [4.289, 8.869, 14.603], [9.628, 0.049, 16.338], [2.734, 1.951, 19.881], [4.398, 3.273, 19.595], [2.554, 5.55, 18.154], [4.567, 5.748, 21.91], [9.196, 5.641, 15.782], [6.312, 3.265, 23.669], [2.75, 4.523, 20.048], [2.813, 9.882, 22.207], [1.073, 0.272, 16.119], [2.82, 6.071, 23.726], [6.213, 0.352, 16.192], [8.067, 0.492, 21.918], [7.646, 1.575, 18.61], [6.176, 7.08, 19.473], [0.985, 1.327, 18.097], [2.814, 0.826, 23.729], [2.701, 1.248, 13.37], [1.063, 0.494, 21.92], [4.562, 3.222, 21.714], [6.314, 9.883, 22.206], [9.863, 9.214, 19.856], [6.316, 6.072, 23.725], [7.937, 4.3, 17.814], [8.071, 3.216, 21.716], [8.067, 5.745, 21.914], [1.261, 8.371, 19.446], [4.689, 8.309, 19.672], [4.563, 1.972, 23.299], [4.568, 7.218, 23.304], [9.816, 6.07, 23.73], [9.816, 4.632, 22.202], [3.13, 7.192, 19.195], [1.067, 7.217, 23.309], [6.248, 4.044, 20.067], [6.318, 8.514, 23.678], [1.533, 9.434, 17.767], [4.566, 8.47, 21.722], [6.312, 0.825, 23.727], [8.088, 3.275, 19.56], [5.376, 3.993, 13.619], [7.838, 9.405, 15.612], [2.041, 3.879, 13.935], [9.804, 4.463, 19.957], [0.244, 8.588, 12.172], [6.55, 7.489, 15.403], [9.483, 0.391, 18.483], [2.44, 9.86, 12.235], [8.134, 6.115, 12.192], [8.68, 3.596, 12.083], [4.335, 2.899, 15.081], [8.556, 1.191, 13.175], [9.876, 5.346, 17.837], [2.554, 5.95, 13.372], [4.673, 0.563, 14.641], [0.542, 5.879, 12.104], [9.526, 6.054, 13.719], [3.058, 0.976, 16.474], [4.514, 9.534, 18.111], [2.53, 5.394, 16.149]]}, "structure_after_r2SCAN": {"cell_angstrom": [10.5, 10.5, 29.0], "elements": "O O O Si O O Si O O Si Si Si O O Si Si O Si O Si O Si Si Si O O Si O Si O O O Si Si O O Si O O Si O O Si O O O O O O O O O O Si O Si Si O O Si O O O O O O O O Si O O O O O O O Hf Hf Hf Hf Hf Hf O Hf O Hf O O O O Hf O Hf O O O Hf O O Hf O O O O O O Hf Hf O O O O Hf Hf O O O O O O O O O O Hf O O O O O Hf Hf Hf Hf O Hf O Hf O O O O O Hf Lu Lu O O O O Lu Lu O O O O Lu Lu Lu O Lu O O O", "tags": "10010000100000111011110111110010001010000100001011110011000110000111010121122221211111121222112222112211111121212121211121222121221122221212122111111111111111111111", "positions_angstrom": [[3.528, 3.855, 17.632], [1.394, 6.51, 7.525], [8.62, 4.161, 5.267], [0.689, 7.113, 11.28], [8.257, 10.079, 8.807], [5.277, 7.773, 5.739], [3.845, 8.242, 6.307], [9.301, 0.424, 6.706], [5.208, 8.429, 10.141], [4.896, 7.31, 9.018], [1.675, 0.043, 8.893], [8.517, 4.153, 8.395], [9.757, 8.275, 7.439], [2.667, 0.768, 7.856], [7.619, 0.621, 9.908], [9.14, 2.131, 12.041], [5.731, 1.839, 12.984], [6.628, 7.547, 6.593], [4.51, 5.847, 9.642], [5.471, 9.027, 11.618], [6.509, 9.991, 13.747], [5.01, 7.558, 14.168], [4.367, 3.67, 6.31], [1.343, 2.226, 13.508], [0.652, 7.023, 14.225], [7.394, 9.259, 17.769], [7.685, 4.838, 11.293], [8.901, 8.155, 14.188], [2.022, 5.938, 6.142], [6.277, 7.185, 8.16], [8.852, 1.289, 10.699], [3.202, 4.806, 6.176], [3.911, 0.792, 6.845], [8.727, 9.536, 7.357], [6.811, 10.305, 11.255], [3.847, 7.892, 7.911], [-0.077, 8.378, 13.738], [3.892, 2.138, 5.887], [4.679, 3.568, 7.899], [0.535, 7.675, 8.245], [0.061, 2.708, 6.436], [4.385, 2.993, 10.117], [7.195, 4.681, 5.938], [7.486, 8.92, 6.525], [1.434, 8.998, 8.489], [0.747, 5.16, 5.425], [0.772, 9.675, 14.19], [3.81, 9.864, 6.064], [0.191, 7.126, 9.735], [6.595, 1.839, 9.544], [6.095, 4.452, 11.329], [4.351, 10.037, 12.092], [7.202, 4.192, 7.476], [10.064, 4.243, 6.087], [5.685, 7.801, 12.641], [4.566, 4.552, 10.657], [5.148, 2.332, 8.828], [7.341, 6.294, 5.876], [0.371, 0.977, 8.692], [6.844, 0.716, 12.819], [2.084, 0.071, 10.413], [2.702, 7.331, 5.553], [9.688, 4.899, 7.538], [8.979, 2.593, 8.512], [5.714, 4.137, 5.46], [2.248, 7.447, 11.667], [0.203, 2.162, 12.37], [8.218, 4.851, 9.777], [9.943, 1.676, 7.56], [3.635, 4.68, 11.933], [5.21, 1.019, 7.841], [4.32, 6.09, 14.097], [9.334, 0.602, 23.55], [9.308, 1.788, 19.737], [0.716, 2.031, 15.044], [0.585, 2.995, 21.535], [2.337, 4.412, 22.016], [0.585, 1.75, 23.122], [7.591, 6.994, 23.126], [6.995, 5.566, 16.202], [5.837, 4.413, 22.015], [5.776, 0.07, 17.96], [0.746, 3.846, 17.691], [7.424, 7.943, 19.309], [0.395, 6.521, 18.337], [2.559, 0.319, 18.324], [5.89, 9.467, 19.902], [7.596, 8.244, 21.543], [8.049, 6.729, 17.94], [0.586, 5.523, 21.735], [9.338, 9.658, 22.028], [0.588, 8.244, 21.542], [0.531, 2.727, 19.413], [4.39, 1.382, 18.548], [9.341, 8.29, 23.505], [2.336, 8.292, 23.498], [7.586, 1.747, 23.12], [2.334, 3.045, 23.491], [2.344, 9.46, 19.93], [2.462, 3.222, 15.893], [9.335, 3.043, 23.496], [4.085, 0.274, 21.732], [6.688, 4.577, 14.618], [3.976, 8.771, 14.455], [9.238, -0.035, 16.176], [2.293, 1.769, 19.729], [3.952, 3.084, 19.434], [2.132, 5.395, 17.97], [4.088, 5.527, 21.727], [8.877, 5.546, 15.693], [5.834, 3.044, 23.486], [2.278, 4.331, 19.864], [2.334, 9.66, 22.025], [0.675, 0.186, 15.951], [2.341, 5.85, 23.544], [5.853, 0.197, 16.05], [7.588, 0.27, 21.736], [7.197, 1.395, 18.462], [5.711, 6.914, 19.219], [0.569, 1.191, 17.928], [2.336, 0.604, 23.547], [2.469, 1.099, 13.306], [0.584, 0.272, 21.738], [4.084, 3.0, 21.532], [5.836, 9.661, 22.024], [9.406, 9.051, 19.706], [5.838, 5.85, 23.543], [7.504, 4.127, 17.626], [7.592, 2.995, 21.534], [7.589, 5.523, 21.732], [0.806, 8.203, 19.256], [4.231, 8.13, 19.48], [4.085, 1.75, 23.116], [4.089, 6.996, 23.122], [9.337, 5.848, 23.548], [9.338, 4.41, 22.02], [2.666, 7.016, 19.051], [0.588, 6.995, 23.127], [5.791, 3.859, 19.897], [5.839, 8.292, 23.496], [1.071, 9.295, 17.6], [4.087, 8.249, 21.54], [5.834, 0.604, 23.545], [7.625, 3.101, 19.372], [5.096, 3.9, 13.523], [7.521, 9.271, 15.49], [1.901, 3.72, 13.802], [9.346, 4.29, 19.788], [-0.01, 8.434, 12.07], [6.224, 7.41, 15.34], [9.06, 0.233, 18.324], [2.28, 9.679, 12.21], [7.949, 6.166, 12.08], [8.537, 3.639, 12.067], [4.122, 2.769, 15.025], [8.336, 1.254, 13.142], [9.469, 5.15, 17.721], [2.301, 5.824, 13.374], [4.402, 0.482, 14.476], [0.343, 5.722, 12.025], [9.269, 5.871, 13.632], [2.665, 0.873, 16.338], [4.063, 9.368, 17.931], [2.216, 5.243, 15.968]]}, "run_times": ["melt and quench of 2 cells with the learned potential PET-MAD, 64 runs (164 atoms): 2,737 to 4,659 s each on 4 vCPUs (AMD EPYC, Intel Xeon).", "r²SCAN relaxation, 128 runs (164 atoms): 130 to 1,307 s each on 16 vCPUs (AMD EPYC, Intel Xeon).", "HSE06 single point, 4 runs (164 atoms): 473 to 563 s each on 16 vCPUs (AMD EPYC)."]}